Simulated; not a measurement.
{"formula": "BaZnSe2", "space_group": "Pmc2_1", "property": "orbital make-up of the electronic states", "method": {"name": "r²SCAN+rVV10, with Löwdin's projections of the states", "program": "our DFT code", "known_error": "In our tests on 61 crystals, our DFT code and VASP agreed within 0.05 eV on a centre and 1 point on a share nine times in ten, but another choice of orbitals often changes a share by 10 to 60% of itself, and typically moves a centre by 0.1 eV, or by 0.3 for an early metal's d and 0.7 for a metal's p."}, "notes": ["Our DFT code projects the states on free atoms' orbitals, made orthogonal by Löwdin's method, and our own script averages over energy, so counts and shares are approximate.", "A shell's centre is the mean energy of the middle 80% of its filled states, over all its element's atoms, and its marks are the means around their 10% and 90% points. Its count includes its share of the bonds, so a formally empty shell has one too.", "In our tests against measurement (in arXiv:1505.05245 and arXiv:2007.11150), r²SCAN put the d states of Zn and Cd 1.6 to 3.2 eV too high.", "Energies are from the valence-band top, and states are counted down to −17 eV. A shell may have gaps between its marks, so its centre is a mean and needn't be a level. Weight in a distant band can pull a mark far out, and the centre too.", "The shares of the highest filled and the lowest empty state are means over any states that are degenerate with them. Those within 0.3 eV can differ, since a flatter band nearby can outweigh that state.", "The empty d shell of Ba is projected on for the shares, and not for the counts.", "The d shell of Ba is wide enough to take in part of the neighbours' states, so its weight in the filled states can be too high.", "These states are calculated without spin–orbit coupling, which would split Ba 5p and Se 4p.", "The remaining notes are on the crystal's structure and ground state.", "The gap in r²SCAN+rVV10 is typically 20 to 30% too narrow, by our tests."], "caution": "Some of these results are doubtful; see the notes after them.", "structure": {"cell": {"a": 4.268, "b": 14.459, "c": 7.458}, "sites": [["Ba", "2a", 0, 0.0986, 0], ["Ba", "2a", 0, 0.3903, 0.2719], ["Zn", "2b", 0.5, 0.1814, 0.5204], ["Zn", "2b", 0.5, 0.3855, 0.7269], ["Se", "2a", 0, 0.2925, 0.7023], ["Se", "2b", 0.5, 0.0479, 0.6883], ["Se", "2b", 0.5, 0.2268, 0.2229], ["Se", "2b", 0.5, 0.4842, -0.0015]], "relaxed_in": "r²SCAN+rVV10", "starting_structure": "a guess, made by putting other elements into another crystal's structure, and relaxing or resizing it with learned potentials"}, "values": {"filled_shells": {"Ba 5p": {"electrons_per_atom": 6.0, "centre_eV": -12.02, "lower_mark_eV": -12.9, "upper_mark_eV": -11.1}, "Zn 3d": {"electrons_per_atom": 10.0, "centre_eV": -6.41, "lower_mark_eV": -6.6, "upper_mark_eV": -6.3}, "Se 4p": {"electrons_per_atom": 5.3, "centre_eV": -1.54, "lower_mark_eV": -3.9, "upper_mark_eV": -0.5}}, "shares_within_0.3_eV_of_the_valence_band_top_percent": {"Se 4p": 91, "Ba 5d": 3, "Zn 3d": 2, "the rest": 3}, "shares_within_0.3_eV_of_the_conduction_band_bottom_percent": {"Se 4p": 26, "Ba 5d": 6, "Zn 3d": 1, "the rest": 67}, "shares_of_the_highest_filled_state_percent": {"Se 4p": 93, "Zn 3d": 3, "Ba 5d": 2, "the rest": 2}, "shares_of_the_lowest_empty_state_percent": {"Se 4p": 22, "Ba 5d": 6, "Zn 3d": 1, "the rest": 71}}, "ground_state": {"method": "r²SCAN+rVV10", "program": "our DFT code", "energy_above_hull_meV_per_atom": 94, "magnetic_order": "none"}, "notes_on_the_results": {"notes": ["The highest energy at which Ba 5p holds most of the states is −11.67 eV, with no empty range between that and the next filled states.", "The rest of the states lies in shells that aren't named, such as most elements' outer s, or in no orbital, as between the atoms. At the conduction-band bottom it is so large that the named shells are a poor description. Most metals' empty p shells aren't projected on, so their neighbours' counts and shares take in part of that weight."]}, "run_times": {"this_property": ["Our DFT code, r²SCAN+rVV10 single point with density of states, 2 runs (16 atoms, 72 k-points, 416-point k-mesh for the density of states): 2.4 to 2.5 min each on 16 vCPUs (Intel Xeon).", "Of these, the runs added for the analysis of the shells (methods run: r²SCAN+rVV10) used 38 vCPU-minutes.", "Of these, the runs added for the analysis of the band edges (methods run: r²SCAN+rVV10) used 40 vCPU-minutes.", "A calculation may also rest on runs that weren't added for it."]}}